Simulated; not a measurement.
{"formula": "Ce2PaO6", "space_group": "Immm", "property": "electric field gradients and quadrupole couplings", "method": {"name": "r²SCAN", "program": "dft", "known_error": "In our tests on 74 crystals, none a known magnet or with a U, 83 quadrupole couplings lay typically 10% from the measured ones, but small ones can be far off, and in four salts with nearly degenerate d orbitals Fe's Mössbauer splittings were mostly 1.6 to 3 times too large."}, "notes": ["The gradients are for atoms at rest. Vzz is the tensor's principal value of largest size. A coupling is the size of eQVzz/h, for the isotope's tabulated quadrupole moment Q (Stone, IAEA, INDC(NDS)-0833, 2021). A site's number counts its element's sites in the structure's order.", "Spin–orbit coupling is left out, which can move the gradients at and beside Ce and Pa. In our tests it moved some heavy elements' by next to nothing, and Bi's in Bi₂Se₃ by over half.", "The gradients are those of the magnetic state, whose order, uneven filling of the orbitals or slight distortion can give a site a gradient or an asymmetry that the structure's symmetry forbids. Where it makes a site's atoms differ, the largest is given. An NQR line leaves out the hyperfine field of that order, which would split it.", "The remaining notes are on the crystal's structure and ground state.", "Few compounds of Pa have been made, so a missing competing phase is likelier than usual.", "r²SCAN leaves the 4f electron of trivalent Ce at the Fermi level, which can make an insulator a metal. A partly filled 4f shell has several states in r²SCAN, and a calculation can end in one that is up to 0.1 eV per atom above the lowest.", "Without a U, r²SCAN can turn an insulating oxide or halide with moments into a metal.", "r²SCAN can give a metal moments that are too large, or that the real one lacks, and can choose the wrong order."], "caution": "The crystal's structure or ground state is in some doubt; see the notes after the results.", "values": {"sites": {"Ce": {"Vzz_1e21_V_per_m2": null}, "Pa": {"Vzz_1e21_V_per_m2": null}, "O1": {"Vzz_1e21_V_per_m2": -0.75, "asymmetry": 0.78, "Vzz_axis": "along c", "isotope": "17O", "quadrupole_coupling_size_MHz": 0.465, "highest_NQR_line_MHz": 0.127}, "O2": {"Vzz_1e21_V_per_m2": 0.55, "asymmetry": 0.12, "Vzz_axis": "towards a neighbouring Pa", "isotope": "17O", "quadrupole_coupling_size_MHz": 0.338, "highest_NQR_line_MHz": 0.101}}}, "structure": {"cell": {"a": 3.888, "b": 5.48, "c": 11.498}, "sites": [["Ce", "4i", 0, 0, 0.3331], ["Pa", "2a", 0, 0, 0], ["O", "4h", 0, 0.2641, 0.5], ["O", "8l", 0, 0.243, 0.1598]], "relaxed_in": "r²SCAN", "starting_structure": "a calculated one from the Alexandria database"}, "ground_state": {"method": "r²SCAN", "program": "dft", "energy_above_hull_meV_per_atom": 0, "magnetic_order": "ferromagnetic", "kind_of_order_is_decided_in_this_method": false}, "notes_on_the_results": {"notes": ["In 10²¹ V/m², Vzz comes out as −1.4 (asymmetry 0.09) at Ce and −11.3 (asymmetry 0.33) at Pa. That isn't given as a value, since the f shell may be partly filled, and this calculation can't be relied on for which of its orbitals are filled.", "By Löwdin's projections, O1's p orbital along the axis of Vzz holds 1.62 electrons, and the two across it 1.60 each on average; O2's p orbital along the axis of Vzz holds 1.60 electrons, and the two across it 1.62 each on average. These counts move charge from anions to cations, so they compare only between sites with like neighbours, and to about 0.03 electron. In our tests an imbalance of under 0.2 electron followed the gradient poorly.", "The remaining notes are on the crystal's structure and ground state.", "The magnetic order is undecided, since the lowest states are too close to rank with confidence.", "Spin–orbit coupling takes the ground state's density of states at the Fermi level from 0.52 to 0.77 per eV per atom. So large a change may come from a sharp peak, and is then unreliable."]}, "run_times": {"this_property": ["r²SCAN single point with electric field gradients, 2 runs (9 atoms, spin-polarised): 71 s (1,536 k-points) and 87 s (3,087 k-points) on 16 vCPUs (Intel Xeon).", "r²SCAN single point (9 atoms, 960 k-points, spin-polarised): 31 s on 16 vCPUs (Intel Xeon).", "Together these used 50 vCPU-minutes."]}}